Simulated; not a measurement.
{"formula": "Ca2B5O9Cl·H2O", "space_group": "P1", "property": "Raman spectrum", "method": {"name": "harmonic modes at Γ, from force constants, Born charges and Raman tensors by perturbation theory in r²SCAN, with Placzek's formula for a powder's areas at 532 nm and 300 K, off resonance", "program": "The DFT code, with our own scripts for the modes, their symmetries and their areas", "known_error": "In our tests on 40 insulators, half of 110 measured Raman lines were met within 1.4%, and nine in ten within 7%; the line of largest area was the one that is measured strongest in 8 of 10 crystals (whose spectra we took from memory), and no efficiency was set against a measured one."}, "notes": ["Strongest means of largest area. Widths aren't calculated, and a narrow line may stand taller.", "Only a few kinds of bond are examined in naming a mode's motion, so it may also stretch others.", "Stability away from Γ wasn't calculated.", "The remaining notes are on the crystal's structure and ground state.", "The gap in r²SCAN is typically 20 to 30% too narrow, by our tests."], "structure": {"cell": {"a": 6.272, "b": 6.464, "c": 6.563, "alpha": 74.04, "beta": 61.78, "gamma": 61.38}, "sites": [["Ca", "1a", 0, 0, 0], ["Ca", "1a", 0.1036, 0.5505, 0.5541], ["H", "1a", 0.6847, 0.5184, 1.0169], ["H", "1a", 0.9235, 0.4782, 0.0678], ["B", "1a", 0.0353, 0.0987, 0.5284], ["B", "1a", 0.3916, 0.997, 0.1326], ["B", "1a", 0.5037, 0.8779, 0.463], ["B", "1a", 0.6225, 0.4296, 0.5481], ["B", "1a", 0.6338, 0.0219, 0.6832], ["O", "1a", 0.1344, 0.0335, 0.2903], ["O", "1a", 0.2446, 0.0572, 0.5883], ["O", "1a", 0.4299, 0.9968, 0.9114], ["O", "1a", 0.469, 0.6551, 0.4997], ["O", "1a", 0.5208, 0.2694, 0.5897], ["O", "1a", 0.5857, 0.9441, 0.205], ["O", "1a", 0.7011, 0.8544, 0.5295], ["O", "1a", 0.8682, 0.3576, 0.5415], ["O", "1a", 0.8796, 0.969, 0.7006], ["O", "1a", 0.8769, 0.4339, 0.9694], ["Cl", "1a", 0.2901, 0.5296, 0.0806]], "relaxed_in": "r²SCAN", "starting_structure": "a measured one from the Crystallography Open Database"}, "values": {"lines_allowed_by_symmetry": 57, "strongest_line_cm-1": 3510, "strongest_line_percent_of_area": 24, "strongest_line_efficiency_1e-9_per_cm_per_sr": 30, "total_efficiency_1e-9_per_cm_per_sr": 120, "lines": [{"frequency_cm-1": 71, "symmetry": "A", "area_percent_of_strongest": 14, "kinetic_energy_and_motion": "O 44%, Cl 29%"}, {"frequency_cm-1": 89, "symmetry": "A", "area_percent_of_strongest": 24, "kinetic_energy_and_motion": "O 54%, Ca 20%"}, {"frequency_cm-1": 123, "symmetry": "A", "area_percent_of_strongest": 22, "kinetic_energy_and_motion": "Cl 54%, O 28%"}, {"frequency_cm-1": 126, "symmetry": "A", "area_percent_of_strongest": 10, "kinetic_energy_and_motion": "O 50%, Ca 24%, Cl 17%"}, {"frequency_cm-1": 144, "symmetry": "A", "area_percent_of_strongest": 4, "kinetic_energy_and_motion": "Ca 67%, O 24%"}, {"frequency_cm-1": 149, "symmetry": "A", "area_percent_of_strongest": 6, "kinetic_energy_and_motion": "O 51%, Ca 26%"}, {"frequency_cm-1": 162, "symmetry": "A", "area_percent_of_strongest": 8, "kinetic_energy_and_motion": "Ca 55%, O 35%"}, {"frequency_cm-1": 172, "symmetry": "A", "area_percent_of_strongest": 4, "kinetic_energy_and_motion": "O 60%, Ca 24%"}, {"frequency_cm-1": 176, "symmetry": "A", "area_percent_of_strongest": 3, "kinetic_energy_and_motion": "O 54%, Ca 39%"}, {"frequency_cm-1": 180, "symmetry": "A", "area_percent_of_strongest": 8, "kinetic_energy_and_motion": "O 42%, Ca 29%, Cl 25%"}, {"frequency_cm-1": 197, "symmetry": "A", "area_percent_of_strongest": 8, "kinetic_energy_and_motion": "Cl 57%, O 25%"}, {"frequency_cm-1": 207, "symmetry": "A", "area_percent_of_strongest": 10, "kinetic_energy_and_motion": "Ca 37%, Cl 34%, O 26%"}, {"frequency_cm-1": 230, "symmetry": "A", "area_percent_of_strongest": 2, "kinetic_energy_and_motion": "Ca 59%, O 27%"}, {"frequency_cm-1": 242, "symmetry": "A", "area_percent_of_strongest": 1, "kinetic_energy_and_motion": "O 48%, Ca 46%"}, {"frequency_cm-1": 254, "symmetry": "A", "area_percent_of_strongest": 2, "kinetic_energy_and_motion": "O 73%"}, {"frequency_cm-1": 265, "symmetry": "A", "area_percent_of_strongest": 3, "kinetic_energy_and_motion": "O 52%, Ca 40%"}, {"frequency_cm-1": 323, "symmetry": "A", "area_percent_of_strongest": 2, "kinetic_energy_and_motion": "O 90%"}, {"frequency_cm-1": 339, "symmetry": "A", "area_percent_of_strongest": 4, "kinetic_energy_and_motion": "O 88%"}, {"frequency_cm-1": 358, "symmetry": "A", "area_percent_of_strongest": 6, "kinetic_energy_and_motion": "O 88%"}, {"frequency_cm-1": 372, "symmetry": "A", "area_percent_of_strongest": 4, "kinetic_energy_and_motion": "O 85%"}, {"frequency_cm-1": 434, "symmetry": "A", "area_percent_of_strongest": 4, "kinetic_energy_and_motion": "O 71%, B 18%"}, {"frequency_cm-1": 446, "symmetry": "A", "area_percent_of_strongest": 3, "kinetic_energy_and_motion": "O 75%"}, {"frequency_cm-1": 458, "symmetry": "A", "area_percent_of_strongest": 7, "kinetic_energy_and_motion": "O 71%, H 18%"}, {"frequency_cm-1": 467, "symmetry": "A", "area_percent_of_strongest": 9, "kinetic_energy_and_motion": "O 64%, H 28%"}, {"frequency_cm-1": 487, "symmetry": "A", "area_percent_of_strongest": 3, "kinetic_energy_and_motion": "O 84%, B 16%"}, {"frequency_cm-1": 530, "symmetry": "A", "area_percent_of_strongest": "<1", "kinetic_energy_and_motion": "O 84%, B 15%"}, {"frequency_cm-1": 574, "symmetry": "A", "area_percent_of_strongest": 6, "kinetic_energy_and_motion": "O 74%, B 25%"}, {"frequency_cm-1": 596, "symmetry": "A", "area_percent_of_strongest": 5, "kinetic_energy_and_motion": "H 45%, O 31%, B 24%"}, {"frequency_cm-1": 606, "symmetry": "A", "area_percent_of_strongest": 3, "kinetic_energy_and_motion": "O 70%, B 25%"}, {"frequency_cm-1": 631, "symmetry": "A", "area_percent_of_strongest": 5, "kinetic_energy_and_motion": "O 56%, B 34%"}, {"frequency_cm-1": 646, "symmetry": "A", "area_percent_of_strongest": 2, "kinetic_energy_and_motion": "O 61%, B 27%"}, {"frequency_cm-1": 654, "symmetry": "A", "area_percent_of_strongest": 3, "kinetic_energy_and_motion": "O 73%, B 25%"}, {"frequency_cm-1": 683, "symmetry": "A", "area_percent_of_strongest": 10, "kinetic_energy_and_motion": "B 38%, H 32%, O 30%"}, {"frequency_cm-1": 695, "symmetry": "A", "area_percent_of_strongest": 6, "kinetic_energy_and_motion": "B 57%, O 28%"}, {"frequency_cm-1": 706, "symmetry": "A", "area_percent_of_strongest": 9, "kinetic_energy_and_motion": "H 62%, B 24%; turns H₂O groups"}, {"frequency_cm-1": 722, "symmetry": "A", "area_percent_of_strongest": "<1", "kinetic_energy_and_motion": "O 84%"}, {"frequency_cm-1": 761, "symmetry": "A", "area_percent_of_strongest": 17, "kinetic_energy_and_motion": "O 84%, B 15%"}, {"frequency_cm-1": 814, "symmetry": "A", "area_percent_of_strongest": "<1", "kinetic_energy_and_motion": "O 61%, B 38%"}, {"frequency_cm-1": 820, "symmetry": "A", "area_percent_of_strongest": 2, "kinetic_energy_and_motion": "O 50%, B 50%; stretches B–O"}, {"frequency_cm-1": 842, "symmetry": "A", "area_percent_of_strongest": "<1", "kinetic_energy_and_motion": "O 65%, B 34%"}, {"frequency_cm-1": 861, "symmetry": "A", "area_percent_of_strongest": 2, "kinetic_energy_and_motion": "O 53%, B 46%; stretches B–O"}, {"frequency_cm-1": 908, "symmetry": "A", "area_percent_of_strongest": "<1", "kinetic_energy_and_motion": "B 63%, O 37%; stretches B–O"}, {"frequency_cm-1": 937, "symmetry": "A", "area_percent_of_strongest": 2, "kinetic_energy_and_motion": "O 55%, B 45%; stretches B–O"}, {"frequency_cm-1": 941, "symmetry": "A", "area_percent_of_strongest": "<1", "kinetic_energy_and_motion": "B 60%, O 40%; stretches B–O"}, {"frequency_cm-1": 977, "symmetry": "A", "area_percent_of_strongest": "<1", "kinetic_energy_and_motion": "B 60%, O 40%; stretches B–O"}, {"frequency_cm-1": 1026, "symmetry": "A", "area_percent_of_strongest": "<1", "kinetic_energy_and_motion": "B 52%, O 48%; stretches B–O"}, {"frequency_cm-1": 1099, "symmetry": "A", "area_percent_of_strongest": 1, "kinetic_energy_and_motion": "O 68%, B 31%; stretches B–O"}, {"frequency_cm-1": 1109, "symmetry": "A", "area_percent_of_strongest": 4, "kinetic_energy_and_motion": "B 51%, O 48%; stretches B–O"}, {"frequency_cm-1": 1145, "symmetry": "A", "area_percent_of_strongest": 4, "kinetic_energy_and_motion": "B 62%, O 38%; stretches B–O"}, {"frequency_cm-1": 1181, "symmetry": "A", "area_percent_of_strongest": 1, "kinetic_energy_and_motion": "B 75%, O 25%; stretches B–O"}, {"frequency_cm-1": 1304, "symmetry": "A", "area_percent_of_strongest": "<1", "kinetic_energy_and_motion": "B 73%, O 27%; stretches B–O"}, {"frequency_cm-1": 1357, "symmetry": "A", "area_percent_of_strongest": "<1", "kinetic_energy_and_motion": "B 74%, O 25%; stretches B–O"}, {"frequency_cm-1": 1419, "symmetry": "A", "area_percent_of_strongest": "<1", "kinetic_energy_and_motion": "B 70%, O 30%; stretches B–O"}, {"frequency_cm-1": 1438, "symmetry": "A", "area_percent_of_strongest": "<1", "kinetic_energy_and_motion": "B 70%, O 29%; stretches B–O"}, {"frequency_cm-1": 1575, "symmetry": "A", "area_percent_of_strongest": 9, "kinetic_energy_and_motion": "H 91%; bends H₂O groups"}, {"frequency_cm-1": 3510, "symmetry": "A", "area_percent_of_strongest": 100, "kinetic_energy_and_motion": "H 95%; stretches O–H"}, {"frequency_cm-1": 3642, "symmetry": "A", "area_percent_of_strongest": 40, "kinetic_energy_and_motion": "H 94%; stretches O–H"}], "optical_modes_by_where_symmetry_allows_them": {"Raman and infrared": "57A"}, "mean_electronic_permittivity": 2.74}, "ground_state": {"method": "r²SCAN", "program": "dft", "energy_above_hull_meV_per_atom": 0, "magnetic_order": "none"}, "notes_on_the_results": {"notes": ["In the vibration at 3510 cm⁻¹, with the largest move of an atom taken as 0.1 Å, the first-order changes of length include +0.02 to +0.11 Å for O–H (0.97 to 0.98 Å long).", "For the three strongest lines, the sites with at least 15% of the kinetic energy are: H1 (91%) in the A line at 3510 cm⁻¹; H2 (90%) in the A line at 3642 cm⁻¹; O10 (26%) in the A line at 89 cm⁻¹. An element's sites are numbered in the structure's order.", "Polar modes are given at their transverse frequencies, with only the Raman area that is scattered within about 15 cm⁻¹ of those. Their longitudinal and oblique waves scatter at other frequencies, up to 3652 cm⁻¹, and are left out of the lines, the total and the shares."]}, "run_times": {"this_property": ["r²SCAN DFPT Γ-point phonons, permittivity and Born charges with their ground state (20 atoms, 4×4×4 k-mesh, further k-points of its own for the field's response): 59 s on 16 vCPUs (AMD EPYC).", "r²SCAN DFPT Raman tensors and χ⁽²⁾ with their ground state (20 atoms, 3×3×3 k-mesh, further k-points of its own for the field's response): 71 s on 16 vCPUs (Intel Xeon).", "Together these used 35 vCPU-minutes."]}}